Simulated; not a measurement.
{"formula": "K8PbTe6", "space_group": "I-42m", "property": "electric field gradients and quadrupole couplings", "method": {"name": "r²SCAN+rVV10", "program": "dft", "known_error": "In our tests on 74 crystals, 83 quadrupole couplings of various elements lay typically 10% from the measured ones, and within 25% four times in five, though small ones can be far off."}, "notes": ["The gradients are for atoms at rest. Vzz is the tensor's principal value of largest size. A coupling is the size of eQVzz/h, for the isotope's tabulated quadrupole moment Q (Stone, IAEA, INDC(NDS)-0833, 2021). A site's number counts its element's sites in the structure's order.", "Spin–orbit coupling is left out, which can move the gradients at and beside Pb and Te. In our tests it moved some heavy elements' by next to nothing, and Bi's in Bi₂Se₃ by over half.", "We haven't compared a gradient at Pb with measurement, so the known error doesn't cover it."], "caution": "Some of these results are doubtful; see the notes after them.", "values": {"sites": {"K": {"Vzz_1e21_V_per_m2": 0.66, "asymmetry": 0.69, "Vzz_axis": "towards a neighbouring K", "isotope": "39K", "quadrupole_coupling_size_MHz": 0.956, "highest_NQR_line_MHz": 0.514}, "Pb": {"Vzz_1e21_V_per_m2": 13.6, "asymmetry": 0.0}, "Te1": {"Vzz_1e21_V_per_m2": 74.4, "asymmetry": 0.0}, "Te2": {"Vzz_1e21_V_per_m2": 22.7, "asymmetry": 0.1}}}, "structure": {"cell": {"a": 13.326, "c": 6.194}, "sites": [["K", "16j", 0.0862, 0.2749, 0.2601], ["Pb", "2a", 0, 0, 0], ["Te", "4c", 0, 0.5, 0], ["Te", "8i", 0.1506, 0.1506, 0.7662]], "relaxed_in": "r²SCAN+rVV10", "starting_structure": "a guess, made by putting other elements into another crystal's structure, and relaxing or resizing it with learned potentials"}, "ground_state": {"method": "r²SCAN+rVV10", "program": "dft", "energy_above_hull_meV_per_atom": 0, "magnetic_order": "none"}, "notes_on_the_results": {"notes": ["At K, a coarser mesh of k-points changes the gradient by 11%.", "At Pb, Te1 and Te2, a coarser mesh of k-points may change the gradient by up to a quarter, or by 0.04 × 10²¹ V/m² where it is small."]}, "run_times": {"this_property": ["r²SCAN+rVV10 single point with electric field gradients, 2 runs (15 atoms): 34 s (160 k-points) and 44 s (375 k-points) on 16 vCPUs (Intel Xeon)."]}}